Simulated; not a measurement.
{"formula": "La3NiInS7", "space_group": "P6_3", "property": "magnetic ground state among collinear orders", "method": {"name": "r²SCAN", "program": "dft", "known_error": "On insulators without a U in our tests, it told rightly whether a magnet has a net moment or is an antiferromagnet in 124 of 135, missed measured ordered moments by 0.4 μB on average, and gave an order to 9 of 22 that really have none. Its competing phases and elements may have used one too. Put on one zero, their energies agreed within 0.13 meV per atom in nine of ten, but about one magnetic run in fifty ended in another state."}, "notes": ["The moments are spins alone, and a site's is that within a sphere whose radius is about 0.4 of its atom's shortest bond."], "caution": "Some of these results are doubtful; see the notes after them.", "values": {"magnetic_order": "antiferromagnetic", "kind_of_order_is_decided_in_this_method": true, "net_moment_μB_per_formula_unit": 0.0, "site_moments_μB": {"Ni": [1.41, -1.41]}, "list_of_orders": [{"order": "the ground state's order (spins opposed in all of the Ni–Ni pairs at 3.20 Å and none at 10.11 Å)", "energy_meV_per_magnetic_atom": -13.9}, {"order": "spins opposed in all of the Ni–Ni pairs at 3.20 Å and 2/3 at 10.11 Å", "energy_meV_per_magnetic_atom": -13.9}, {"order": "spins opposed in half of the Ni–Ni pairs at 3.20 Å and none at 10.11 Å", "energy_meV_per_magnetic_atom": -6.9}, {"order": "spins opposed in half of the Ni–Ni pairs at 3.20 Å and 2/3 at 10.11 Å", "energy_meV_per_magnetic_atom": -6.7}, {"order": "parallel spins", "energy_meV_per_magnetic_atom": 0}]}, "structure": {"cell": {"a": 10.111, "c": 6.391}, "sites": [["La", "6c", 0.1541, 0.3734, 0], ["Ni", "2a", 0, 0, 0.3247], ["In", "2b", "1/3", "2/3", 0.4296], ["S", "2b", "1/3", "2/3", 0.806], ["S", "6c", 0.0809, 0.5642, 0.2648], ["S", "6c", 0.0939, 0.2203, 0.5874]], "relaxed_in": "r²SCAN", "starting_structure": "a measured one from the Crystallography Open Database"}, "ground_state": {"method": "r²SCAN", "program": "dft", "energy_above_hull_meV_per_atom": 8}, "notes_on_the_results": {"notes": ["By their coarse meshes of k-points, the list's energies can be several meV off.", "Spins are opposed in all of the Ni–Ni pairs at 3.20 Å. The spins form alternating (001) layers, 3.2 Å apart.", "This is the lowest state found from seven collinear starts. The list's distances and energies, per Ni, are from rougher runs with fewer k-points, on the structure relaxed from parallel spins. With the full k-points, and relaxed only where that promised a gain, this state lies 13.8 meV per Ni below parallel spins. Relaxing this order promised next to no gain, so its structure is the one to which the parallel start relaxed. The list leaves out further states, from −0.7 up.", "Without a U, the gap in r²SCAN of a compound with moments on an open d shell can be several times too narrow."]}}